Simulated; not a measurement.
{"formula": "SrPd3O4", "space_group": "Pm-3n", "property": "orbital make-up of the electronic states", "method": {"name": "r²SCAN, with Löwdin's projections of the states", "program": "our DFT code", "known_error": "In our tests on 61 crystals, our DFT code and VASP agreed within 0.05 eV on a centre and 1 point on a share nine times in ten, but another choice of orbitals often changes a share by 10 to 60% of itself, and typically moves a centre by 0.1 eV, or by 0.3 for an early metal's d and 0.7 for a metal's p."}, "notes": ["Our DFT code projects the states on free atoms' orbitals, made orthogonal by Löwdin's method, and our own script averages over energy, so counts and shares are approximate.", "A shell's centre is the mean energy of the middle 80% of its filled states, over all its element's atoms, and its marks are the means around their 10% and 90% points. Its count includes its share of the bonds, so a formally empty shell has one too.", "What a shell has below the lowest energy that is counted, as in the 2s bands of N, O and F, is left out, so its count can be short.", "Energies are from the Fermi level, and states are counted down to −12 eV. A shell may have gaps between its marks, so its centre is a mean and needn't be a level. Weight in a distant band can pull a mark far out, and the centre too.", "Densities of states are of both spins, and are converged to about 5%, except beside narrow peaks and in dips. Those at the Fermi level are averaged over about 0.1 eV, so beside a steep edge they take in its tail.", "The rest of the states lies in shells that aren't named, such as most elements' outer s, or in no orbital, as between the atoms. Most metals' empty p shells aren't projected on, so their neighbours' counts and shares take in part of that weight.", "The empty d shell of Sr is projected on for the shares, and not for the counts.", "The d shell of Sr is wide enough to take in part of the neighbours' states, so its weight at the Fermi level can be too high."], "caution": "The crystal's structure or ground state is in some doubt; see the notes after the results.", "structure": {"cell": {"a": 5.844}, "sites": [["Sr", "2a", 0, 0, 0], ["Pd", "6c", 0.25, 0, 0.5], ["O", "8e", 0.25, 0.25, 0.25]], "relaxed_in": "r²SCAN", "starting_structure": "a measured one from the Crystallography Open Database"}, "values": {"filled_shells": {"Pd 4d": {"electrons_per_atom": 8.6, "centre_eV": -2.91, "lower_mark_eV": -6.1, "upper_mark_eV": -1.0}, "O 2p": {"electrons_per_atom": 5.0, "centre_eV": -4.42, "lower_mark_eV": -6.6, "upper_mark_eV": -1.3}}, "states_at_the_fermi_level_per_eV_per_atom": 0.14, "mean_states_per_eV_per_atom_in_ranges_from_the_fermi_level": {"−1.5 to 0 eV": 0.72, "−0.3 to 0 eV": 0.18, "0 to 0.3 eV": 0.11, "0 to 1.5 eV": 0.25}, "shares_at_the_fermi_level_percent": {"Pd 4d": 74, "O 2p": 19, "the rest": 6}, "states_at_the_fermi_level_per_eV_per_atom_of_its_element": {"Sr 4d": 0.004, "Pd 4d": 0.27, "O 2p": 0.052}}, "ground_state": {"method": "r²SCAN", "program": "our DFT code", "energy_above_hull_meV_per_atom": 0, "magnetic_order": "none"}, "notes_on_the_results": {"notes": ["Within 1.5 eV of the Fermi level the density of states, per eV and atom and averaged over about 0.1 eV, is highest (1.71) at −1.30 eV. It stays above half of that from −1.68 to −0.88 eV. Within 1.5 eV of the Fermi level it is lowest (0.084) at +0.20 eV.", "The remaining notes are on the crystal's structure and ground state.", "The ground state's bands, in r²SCAN, touch or overlap only slightly, and that functional can close a real gap."]}, "run_times": {"this_property": ["Our DFT code, r²SCAN single point with density of states, 2 runs (16 atoms, 6×6×6 k-mesh, 11×11×11 k-mesh for the density of states): 6 to 7 s each on 16 vCPUs (AMD EPYC).", "Of these, the runs added for the analysis of the shells (methods run: r²SCAN) used 96 vCPU-seconds.", "Of these, the runs added for the analysis of the Fermi level (methods run: r²SCAN) used 1.9 vCPU-minutes.", "A calculation may also rest on runs that weren't added for it."]}}